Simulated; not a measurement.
{"formula": "RhS2", "space_group": "Pa-3", "property": "relaxed structure and formation energy", "method": {"name": "r²SCAN", "program": "dft", "known_error": "On compounds other than oxides and halides in our tests, it missed measured formation enthalpies by 0.06 eV per atom and volumes by 1.6% on average. Its competing phases and elements may have used any of our builds. Put on one zero, their energies agreed within 0.13 meV per atom in nine of ten, but about one magnetic run in fifty ended in another state."}, "notes": ["A learned potential took the relaxation's first steps, and DFT finished it. No distortion of lower symmetry was looked for, except any that an order of spins or orbitals brings, so the crystal may be unstable against one.", "The hull is built from a list of measured and predicted phases of these elements, in the same method. Most of those were relaxed by a learned potential and then loosely by DFT, which in a few left the potential's cell as it was.", "In our tests the cohesive energies of 22 transition metals missed by 0.4 eV per atom on average, and a compound carries its elements' errors in proportion.", "The states at the Fermi level are averaged over about 0.1 eV.", "The formation energy is relative to fcc Rh and orthorhombic S₈.", "A real form can lie above another if it is made at high pressure or temperature. DFT can also misrank two forms, as r²SCAN puts rutile above anatase, and hcp Co above bcc.", "The calculation leaves out spin–orbit coupling, which is strong on Rh, and can change or remove the moments, and with them the order and any gap."], "caution": "Some of these results are doubtful; see the notes after them.", "values": {"formation_energy_eV_per_atom": -0.477, "energy_above_hull_meV_per_atom": 91, "cohesive_energy_eV_per_atom": 4.26, "band_gap_eV": 0.0, "states_at_fermi_level_per_eV_per_atom": 0.55, "unenhanced_sommerfeld_coefficient_mJ_per_K2_per_mol_of_atoms": 1.3, "density_g_per_cm3": 5.87, "volume_Å3_per_atom": 15.75, "magnetic_order": "antiferromagnetic", "kind_of_order_is_decided_in_this_method": false, "net_moment_μB_per_formula_unit": 0.0, "dimensions_of_bonding": 3, "is_polar": false, "nearest_neighbours_Å": {"S–S": 2.14, "Rh–S": 2.42}, "neighbours": {"Rh": "6 S at 2.42 Å [RhS₆ octahedron, angles 86 to 94°]", "S": "1 S at 2.14 Å and 3 Rh at 2.42 Å"}, "lowest_mixture_of_other_formulas": [{"formula": "Rh3S8", "space_group": "P2_1/c", "share_of_atoms": 0.524, "formation_energy_eV_per_atom": -0.496, "structure_is_by_analogy": true}, {"formula": "Rh2S3", "space_group": "Pbcn", "share_of_atoms": 0.476, "formation_energy_eV_per_atom": -0.626, "structure_is_from": "the Materials Project"}], "energy_above_that_mixture_meV_per_atom": 81}, "measured": ["Measured: volume 14.52 Å³/atom (diffraction)."], "structure": {"cell": {"a": 5.739}, "sites": [["Rh", "4a", 0, 0, 0], ["S", "8c", 0.3926, 0.3926, 0.3926]], "relaxed_in": "r²SCAN", "before_relaxation": {"source": "a calculated one from the Materials Project", "space_group": "Pa-3", "cell": {"a": 5.73}, "sites": [["Rh", "4a", 0, 0, 0], ["S", "8c", 0.3923, 0.3923, 0.3923]]}}, "notes_on_the_results": {"notes": ["Through its 6 S, Rh shares corners with 12 Rh (Rh–S–Rh 114°).", "The crystal lies 91 meV per atom above another structure of this formula, one built by analogy with a form of IrS₂, in space group Pnma. That structure has a formation energy of −0.568 eV per atom and 16.7 Å³ per atom, and is listed with 24 atoms in its primitive cell. On its own mesh of k-points, that structure's gap is 0.4 eV in r²SCAN (a full calculation, which looks between those k-points, may find it up to 1 eV narrower, or closed).", "The relaxed crystal is itself among the listed phases, one from the Materials Project, and the Materials Project or the COD lists a sample in its space group.", "The magnetic order is undecided, since the lowest states are too close to rank with confidence. DFT often gives a metal weak moments that the real one lacks, so this one's may not be real.", "In its magnetic order, a distortion strains the crystal by up to 0.3%, which is averaged out in the structure that is given."]}, "run_times": {"relaxation_and_ground_state": ["r²SCAN single point, 9 runs (12 atoms): from 5 s (250 k-points, light settings) to 16 s (432 k-points, spin-polarised) on 4 vCPUs (AMD EPYC), summing to 83 s.", "r²SCAN single point, 8 runs (spin-polarised): from 9 s (12 atoms, 250 k-points, light settings) to 29 s (24 atoms, 216 k-points) on 16 vCPUs (AMD EPYC), summing to 2.6 min.", "r²SCAN relaxation, 4 runs (5 steps): from 6 s (12 atoms, 250 k-points) to 34 s (24 atoms, 100 k-points, spin-polarised) on 16 vCPUs (AMD EPYC), summing to 61 s.", "r²SCAN single point with band energies (24 atoms, 216 k-points, bands at 107 k-points, spin-polarised): 71 s on 16 vCPUs (AMD EPYC).", "Together these used 82 vCPU-minutes."]}}